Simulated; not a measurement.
{"formula": "Fe3Ni12Pd", "space_group": "P4/mmm", "property": "magnetic ground state among collinear orders", "method": {"name": "r²SCAN", "program": "dft", "known_error": "On metals of V to Ni other than oxides and halides in our tests, it told rightly whether a magnet has a net moment or is an antiferromagnet in 82 of 96, made strong magnets' net moments 14% too large on average, and gave moments to 13 of 22 that have no magnetic order. Its competing phases and elements may have used any of our builds. Put on one zero, their energies agreed within 0.13 meV per atom in nine of ten, but about one magnetic run in fifty ended in another state."}, "notes": ["The moments are spins alone, and a site's is that within a sphere whose radius is about 0.4 of its atom's shortest bond.", "A label such as Fe1 counts that element's sites, in the structure's order.", "Moments that are too large can reverse the polarisation's sign, as they do in iron.", "r²SCAN puts the magnetic metals Cr, Fe and Co too low in energy beside many of their compounds, so one that has been made can seem unstable, most of all where that element is among its competing phases.", "In our tests r²SCAN made most magnetic metals' net moments too large, a few by over half. A weak moment can be several times too large, and even a large one may not be real."], "caution": "Some of these results are doubtful; see the notes after them.", "structure": {"cell": {"a": 3.543, "c": 14.113}, "sites": [["Fe", "1a", 0, 0, 0], ["Fe", "2g", 0, 0, 0.2479], ["Ni", "1c", 0.5, 0.5, 0], ["Ni", "1d", 0.5, 0.5, 0.5], ["Ni", "2h", 0.5, 0.5, 0.2461], ["Ni", "4i", 0, 0.5, 0.1232], ["Ni", "4i", 0, 0.5, 0.3681], ["Pd", "1b", 0, 0, 0.5]], "relaxed_in": "r²SCAN", "starting_structure": "a calculated one from the Alexandria database"}, "values": {"magnetic_order": "ferromagnetic", "kind_of_order_is_decided_in_this_method": true, "net_moment_μB_per_formula_unit": 18.27, "magnetisation_T": 1.2, "site_moments_μB": {"Fe1": 3.19, "Fe2": 3.15, "Ni1": 0.79, "Ni2": 0.84, "Ni3": 0.82, "Ni4": 0.82, "Ni5": 0.81, "Pd": 0.19}, "spin_polarisation_at_fermi_level_percent": -57, "list_of_orders": [{"order": "parallel spins", "energy_meV_per_magnetic_atom": 0}, {"order": "spins opposed in none of the Fe1–Fe2 pairs at 3.50 Å, none of the Fe1–Fe1 pairs at 3.54 Å and all of the Fe2–Fe2 pairs at 7.11 Å", "energy_meV_per_magnetic_atom": 12.6}, {"order": "spins opposed in none of the Fe1–Fe2 pairs at 3.50 Å, 1/4 of the Fe1–Fe1 pairs at 3.54 Å and none of the Fe2–Fe2 pairs at 7.11 Å", "energy_meV_per_magnetic_atom": 59}, {"order": "spins opposed in all of the Fe1–Fe2 pairs at 3.50 Å, none of the Fe1–Fe1 pairs at 3.54 Å and none of the Fe2–Fe2 pairs at 7.11 Å", "energy_meV_per_magnetic_atom": 61}]}, "ground_state": {"method": "r²SCAN", "program": "dft", "energy_above_hull_meV_per_atom": 18}, "notes_on_the_results": {"notes": ["By their coarse meshes of k-points, the list's energies can be several meV off.", "The polarisation is averaged over about 0.1 eV, and is negative since it favours the minority spin.", "This is the lowest state found from 16 collinear starts. The list's distances and energies, per Fe or Ni atom, are from rougher runs with fewer k-points, on the structure relaxed from parallel spins. With the two compared states relaxed and with the full k-points, the best other state lies 11.8 meV per Fe or Ni atom higher. The list leaves out further states, from +75 up."]}}